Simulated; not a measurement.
{"formula": "Tl2ZnNiF6", "space_group": "P4/mmm", "property": "electric field gradients and quadrupole couplings", "method": {"name": "r²SCAN+U (U = 2.4 eV on Ni)", "program": "our DFT code", "known_error": "In our tests on 74 crystals, none a known magnet or with a U, 83 quadrupole couplings lay typically 10% from the measured ones, but small ones can be far off, and in four salts with nearly degenerate d orbitals Fe's Mössbauer splittings were mostly 1.6 to 3 times too large."}, "notes": ["The gradients are for atoms at rest. Vzz is the tensor's principal value of largest size. A coupling is the size of eQVzz/h, for the isotope's tabulated quadrupole moment Q (Stone, IAEA, INDC(NDS)-0833, 2021). A site's number counts its element's sites in the structure's order.", "Spin–orbit coupling is left out, which can move the gradients at and beside Tl. In our tests it moved some heavy elements' by next to nothing, and Bi's in Bi₂Se₃ by over half.", "The gradient at Ni is less sure than the known error says. In our repeats of gradients over 0.3 × 10²¹ V/m² that passed our other checks, our DFT code's and VASP's sizes differed by over a quarter at 17 of 48 sites of Ni and 12 of 44 of Ir, against 4% of all others.", "We haven't compared a gradient at Tl with measurement, so the known error doesn't cover it.", "The gradients are those of the magnetic state, whose order, uneven filling of the orbitals or slight distortion can give a site a gradient or an asymmetry that the structure's symmetry forbids. Where it makes a site's atoms differ, the largest is given. An NQR line leaves out the hyperfine field of that order, which would split it.", "The remaining notes are on the crystal's structure and ground state.", "In our tests on five chlorides and bromides, the gap in r²SCAN with a U was up to 1.5 eV too narrow. We have tested no fluoride, whose gap may be several eV too narrow.", "r²SCAN+U can choose the wrong magnetic order, or give one to a crystal that really has none."], "structure": {"cell": {"a": 5.808, "c": 4.101}, "sites": [["Tl", "2e", 0, 0.5, 0.5], ["Zn", "1a", 0, 0, 0], ["Ni", "1c", 0.5, 0.5, 0], ["F", "1b", 0, 0, 0.5], ["F", "1d", 0.5, 0.5, 0.5], ["F", "4j", 0.2514, 0.2514, 0]], "relaxed_in": "r²SCAN+U (U = 2.4 eV on Ni)", "starting_structure": "a calculated one, made by putting other elements into a structure from the Materials Project or the Crystallography Open Database and relaxing it with the learned potential PET-OMat"}, "values": {"sites": {"Tl": {"Vzz_1e21_V_per_m2": 0.3, "asymmetry": 0.68}, "Zn": {"Vzz_1e21_V_per_m2": -0.44, "asymmetry": 0.0, "Vzz_axis": "along c (towards a neighbouring F)", "isotope": "67Zn", "quadrupole_coupling_size_MHz": 1.3, "highest_NQR_line_MHz": 0.389}, "Ni": {"Vzz_1e21_V_per_m2": 0.31, "asymmetry": 0.0, "isotope": "61Ni", "quadrupole_coupling_size_MHz": 1.23, "highest_NQR_line_MHz": 0.616}, "F1": {"Vzz_1e21_V_per_m2": 9.71, "asymmetry": 0.0}, "F2": {"Vzz_1e21_V_per_m2": 10.5, "asymmetry": 0.0}, "F3": {"Vzz_1e21_V_per_m2": 9.96, "asymmetry": 0.0}}}, "ground_state": {"method": "r²SCAN+U", "program": "our DFT code", "energy_above_hull_meV_per_atom": 1, "magnetic_order": "antiferromagnetic"}, "run_times": {"this_property": ["Our DFT code, r²SCAN+U single point with electric field gradients (20 atoms, 192 k-points, spin-polarised): 20 s on 16 vCPUs (Intel Xeon)."]}}